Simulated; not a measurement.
{"formula": "(H3O)In(HPO3)2", "space_group": "P6_3mc", "property": "band gap under pressure", "method": {"name": "r²SCAN+rVV10, from cells of slightly less and more volume with the shape and atoms relaxed, at 0 K", "program": "dft", "known_error": "In our tests of r²SCAN on nine mostly stiff crystals without moments, the gap's dE/d ln V was on average 1.0 eV from the measured one and its dE/dP 7 meV per GPa, though a soft crystal's error per GPa can be many times that."}, "notes": ["Its molecules, chains or layers are only weakly bound to one another, so the modulus, and any slope per GPa, is rough.", "The remaining notes are on the crystal's structure and ground state.", "The gap in r²SCAN+rVV10 is typically 20 to 30% too narrow, by our tests."], "caution": "Some of these results are doubtful; see the notes after them.", "values": {"gap_slope_with_pressure_meV_per_GPa": 100, "gap_slope_with_log_volume_eV": -2.8, "least_direct_gap_slope_with_log_volume_eV": -2.8, "hydrostatic_bulk_modulus_GPa": 27.8}, "structure": {"cell": {"a": 5.52, "c": 12.239}, "sites": [["In", "2b", "1/3", "2/3", 0], ["H", "2a", 0, 0, 0.0477], ["H", "2b", "1/3", "2/3", 0.7421], ["H", "6c", 0.2346, 0.7654, 0.3335], ["P", "2a", 0, 0, 0.4336], ["P", "2b", "1/3", "2/3", 0.6285], ["O", "2b", "1/3", "2/3", 0.3091], ["O", "6c", 0.1515, 0.8485, 0.8916], ["O", "6c", 0.4858, 0.5142, 0.5941]], "relaxed_in": "r²SCAN+rVV10", "starting_structure": "a measured one from the Crystallography Open Database"}, "ground_state": {"method": "r²SCAN+rVV10", "program": "dft", "energy_above_hull_meV_per_atom": 55, "band_gap_eV": 4.74, "magnetic_order": "none"}, "notes_on_the_results": {"notes": ["With 2% less and more volume (steps of 0.02 in ln V), and the shape and atoms relaxed, the pressure changes by +0.63 and −0.49 GPa, which is a bulk modulus of 27.8 GPa. Each 1% of volume changes a by 0.05% and c by 0.91%.", "The r²SCAN+rVV10 gap changes by +59 meV when squeezed and by −52 meV when stretched, so dE/d ln V is −2.80 eV and dE/dP is 100.4 meV per GPa.", "The gap stays direct, so the least direct gap has nearly the same slope.", "A small strain leads to a lower energy, so the structure may be unstable, and these results are for it with its symmetry kept.", "The remaining notes are on the crystal's structure and ground state.", "Its cell's c ends 7% shorter than in the measured structure from which it began. The calculation leaves out thermal and zero-point expansion."]}, "run_times": {"this_property": ["r²SCAN+rVV10 relaxation in a fixed cell, 5 runs (30 atoms, 147 k-points): from 11 s (1 step) to 30 s (6 steps) on 16 vCPUs (AMD EPYC), summing to 1.9 min.", "r²SCAN+rVV10 single point with band energies, 3 runs (30 atoms, 32 k-points, bands at 34 k-points): 11 to 13 s each on 16 vCPUs (AMD EPYC), summing to 37 s.", "Together these used 40 vCPU-minutes."]}}